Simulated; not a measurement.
{"formula": "SbSI", "space_group": "Pnma", "property": "the elastic constants, and the bulk, shear and Young's moduli, in a hybrid", "method": {"name": "small strains in a hybrid, starting from the crystal as relaxed in r²SCAN0", "program": "dft", "run_in": "r²SCAN0", "as_run": ["The DFT code strained the relaxed crystal in r²SCAN0. Its stresses are corrected for a coarse k-mesh by runs of r²SCAN."], "in_general": "The crystal is strained slightly along each independent direction, in the hybrid that relaxed it and its own magnetic order. Each cell's atoms are relaxed on a coarse k-mesh, and r²SCAN's change of stress on a fine one corrects for that, except in a magnetic or correlated insulator, or where a strain nearly closes r²SCAN's gap. The moduli are Hill's means at 0 K. The DFT code relaxes the crystal and each strained cell's atoms, and gives the stresses. Our own scripts combine them and fit the constants."}, "notes": ["The DFT code strained the relaxed crystal in r²SCAN0. Its stresses are corrected for a coarse k-mesh by runs of r²SCAN."], "caution": "Some of these results are doubtful; see the notes after them.", "structure": {"cell": {"a": 8.856, "b": 4.09, "c": 10.452}, "sites": [["Sb", "4c", 0.1072, 0.25, 0.124], ["S", "4c", 0.3498, 0.25, 0.4604], ["I", "4c", 0.0147, 0.25, 0.6801]], "relaxed_in": "r²SCAN0", "starting_structure": "a measured one from the Crystallography Open Database"}, "values": {"bulk_modulus_in_GPa": null, "shear_modulus_in_GPa": null, "Young's_modulus_in_GPa": null}, "notes_on_the_results": {"notes": ["Stiffness: a strain of about 1% moves atoms by up to 0.22 Å, too far for the stresses to be taken as linear in it, so there are no reliable elastic constants. The crystal is very soft along that motion, or unstable.", "A linear fit to the stresses all the same gives, in GPa, C₁₁ = 20.1, C₁₂ = 3.4, C₁₃ = 5.2, C₂₂ = 61.1, C₂₃ = 7.0, C₃₃ = 21.5, C₄₄ = 8.0, C₅₅ = 4.5, C₆₆ = −6.8 (atoms relaxed under strains of about 1%, x along a and y in the plane of a and b). By those the crystal would be mechanically unstable. These numbers may be far off, and don't count as results."]}, "run_times": {"this_calculation": ["r²SCAN relaxation in a fixed cell for the elastic constants, 7 runs (12 atoms, 60 k-points): from 25 s (6 steps) to 69 s (7 steps) on 16 vCPUs (AMD EPYC), summing to 4.5 min.", "r²SCAN0 relaxation in a fixed cell for the elastic constants, 6 runs (12 atoms, 20 k-points): from 3.0 min (3 steps) to 22 min (12 steps) on 16 vCPUs, summing to 75 min.", "r²SCAN single point for the elastic constants, 12 runs (12 atoms): from 5 s (20 k-points) to 11 s (60 k-points) on 4 vCPUs (AMD EPYC), summing to 91 s.", "Together these used 21 vCPU-hours."]}}